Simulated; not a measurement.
{"formula": "Cd4SeS3", "space_group": "Pmn2_1", "property": "doping limits", "method": {"name": "r²SCAN+rVV10 supercells of the charged native defects, at one k-point, corrected for their size, and set against HSE06's band edges", "program": "VASP 6.6.1, with our DFT code for the band edges and the permittivity, and pydefect 0.10.1 for the correction", "known_error": "Where two crystals' limits differed by 0.75 eV or more, the one with the lower value had reached the higher measured carrier density in 26 of 26 p-type pairs, mostly against three oxides, and 36 of 47 n-type ones, and in wide gaps the limits can be too hopeful by 0.7 eV or more."}, "notes": ["The limits are from vacancies of Cd, Se and S; interstitial Cd, Se and S; the antisites S on Cd, Se on Cd, Cd on S and Cd on Se. Net charges are in brackets, with any spin. With its electrons paired, each is taken at its usual charges, or, if it has none, at growing charges of both signs, up to one that is too great for it, and beyond 4 only as far as its ions' full charges lead. Unpaired electrons are tried where one of those states has a level for them. A listed state needn't be the defect's stable one anywhere in the gap, and at a high charge may include carriers that the host traps beside it. The supercell has 48 atoms, and its images lie 9.9 Å apart. There, at one mean-value k-point, away from Γ, VASP relaxed 70 defect structures with PBEsol, and then, with r²SCAN+rVV10, each defect's best at each charge that it held. A relaxation stops, often at its first step in the second functional, once it is predicted to gain under 4 meV more in the first or 8 meV in the second, and that gain is counted. One that runs out of steps may have up to 50 meV left. The size correction (after Kumagai and Oba) uses a static permittivity of 8.8 to 9.4 by axis.", "A limit is the Fermi level at which the first of these native defects costs nothing, and says nothing of whether a dopant dissolves or is shallow.", "The remaining notes are on the crystal's structure and ground state.", "The gap in r²SCAN+rVV10 is typically 20 to 30% too narrow, by our tests."], "caution": "Some of these results are doubtful; see the notes after them.", "structure": {"cell": {"a": 8.371, "b": 7.25, "c": 6.812}, "sites": [["Cd", "2a", 0, 0.163, 0], ["Cd", "2a", 0, 0.8217, 0.4838], ["Cd", "4b", 0.2439, 0.6624, 0.9828], ["Se", "2a", 0, 0.1649, 0.6116], ["S", "2a", 0, 0.8295, 0.1113], ["S", "4b", 0.2491, 0.3342, 0.1104]], "relaxed_in": "r²SCAN+rVV10", "starting_structure": "a calculated one from the Alexandria database"}, "values": {"host_band_gap_eV": 2.04, "p_type_limit_above_valence_band_eV": -0.03, "n_type_limit_below_conduction_band_eV": -0.83, "growth_for_these_limits": "the best for each doping"}, "ground_state": {"method": "r²SCAN+rVV10", "program": "our DFT code", "energy_above_hull_meV_per_atom": 2, "magnetic_order": "none"}, "notes_on_the_results": {"notes": ["Aligned by the mean electrostatic potential, HSE06's valence-band top lies 0.34 eV below r²SCAN+rVV10's, and its conduction-band bottom 0.26 eV above r²SCAN+rVV10's, whose gap is 1.45 eV with the supercell's settings. The chemical potentials are bounded by the crystal's competing phases, calculated in our DFT code with r²SCAN+rVV10 at 0 K. Any lower form of its own formula is ignored. These energies put the crystal 2 meV per atom above its competing phases of other formulas, which is within the functional's error, so it is taken as level with them, which narrows the chemical potentials' range or fixes them.", "p-type limit: −0.03 eV, counted from the valence-band top into the gap, and so inside the band. Only with the Fermi level there would interstitial Cd (2+) cost nothing. By HSE06's edges that is too near the edge to tell whether p-type doping is hindered. This is with chemical potentials, counted from the elements at 0 K, of −1.45 eV for Cd, 0.00 eV for Se and −0.12 eV for S, in equilibrium with elemental Se, solid CdS from the Materials Project and solid CdSe from the Materials Project.", "In that growth, with the Fermi level at the valence-band top, the formation energies, in the order in which the donors would pin it, are 0.06 eV for interstitial Cd (2+), 0.67 eV for the Se vacancy (2+), 0.71 eV for the S vacancy (2+), 0.76 eV for Se on Cd (2+), 1.41 eV for S on Cd (2+), 3.22 eV for Cd on S (4+), 3.42 eV for Cd on Se (4+), 2.68 eV for Cd on S (3+, spin 1/2), 2.82 eV for Cd on Se (3+, spin 1/2), 1.05 eV for Se on Cd (+, spin 1/2), 2.27 eV for Cd on Se (2+), 2.28 eV for Cd on S (2+), 1.58 eV for S on Cd (+, spin 1/2), 1.81 eV for interstitial Cd (+, spin 1/2), 3.84 eV for Cd on S (+, spin 1/2) and 3.86 eV for Cd on Se (+, spin 1/2). Where a defect costs more at a greater charge, by these energies it never takes that charge with the Fermi level in the gap. Interstitial Cd (2+) has 4 S at 2.68 to 3.11 Å, 2 Se at 2.73 to 2.91 Å and 3 Cd at 3.01 to 3.07 Å.", "n-type limit: −0.83 eV, counted from the conduction-band bottom into the gap, and so inside the band. Only with the Fermi level there would the Cd vacancy (2−) cost nothing. This is with chemical potentials, counted from the elements at 0 K, of 0.00 eV for Cd, −1.45 eV for Se and −1.57 eV for S, in equilibrium with elemental Cd, solid CdS from the Materials Project and solid CdSe from the Materials Project.", "In that growth, with the Fermi level at the conduction-band bottom, the formation energies, in the order in which the acceptors would pin it, are 1.66 eV for the Cd vacancy (2−), 1.95 eV for the S vacancy (2−), 2.34 eV for the Se vacancy (2−), 4.08 eV for the Se vacancy (3−, spin 1/2), 1.52 eV for the S vacancy (−, spin 1/2), 6.42 eV for Cd on Se (4−), 3.24 eV for interstitial S (2−), 4.98 eV for Cd on Se (3−, spin 1/2), 3.45 eV for Cd on S (2−), 3.49 eV for Cd on Se (2−), 5.51 eV for Cd on S (3−, spin 1/2), 3.70 eV for interstitial Se (2−), 1.85 eV for the Se vacancy (−, spin 1/2), 7.43 eV for Cd on S (4−), 2.69 eV for Cd on S (−, spin 1/2), 2.80 eV for the Cd vacancy (−, spin 1/2), 2.83 eV for Cd on Se (−, spin 1/2), 3.44 eV for interstitial S (−, spin 1/2) and 3.71 eV for interstitial Se (−, spin 1/2). Where a defect costs more at a greater charge, by these energies it never takes that charge with the Fermi level in the gap. Around the Cd vacancy (2−), its 3 nearest S (at first 2.54 Å away) move about 0.15 Å inwards, and its nearest Se (at first 2.65 Å away) moves about 0.3 Å inwards.", "S on Cd (4+), S on Cd (3+), Se on Cd (4+) and Se on Cd (3+) are left out, since each doesn't hold that charge here, and takes electrons from the valence band or from distant atoms. Whether a defect holds a charge was tested only in PBEsol or r²SCAN, so a state that is left out might be held with the Fermi level between r²SCAN's band edge and HSE06's. The p-type limit lies beyond r²SCAN's own band edge, so such a state could pin the Fermi level sooner. A hole or an electron in a wide orbital that is made of a band's own states is taken to move with that band's edge from r²SCAN to HSE06. The formation energies above include that change, which is 0.26 eV for the Se vacancy (3−, spin 1/2), 0.51 eV for Cd on S (4−) and 0.26 eV for Cd on S (3−, spin 1/2). Far inside a band, a charge state that wasn't calculated can form first. So may one that the defect doesn't hold at the band's edge. Such a limit can therefore be too hopeful, by up to about 1 eV."]}, "run_times": {"this_property": ["Our DFT code, r²SCAN single point, 2 runs (16 atoms): 15 s (24 k-points) and 40 s (96 k-points) on 4 vCPUs (AMD EPYC).", "Our DFT code, r²SCAN single point with band energies (16 atoms, 24 k-points, bands at 72 k-points): 18 s on 16 vCPUs (AMD EPYC).", "Our DFT code, r²SCAN single point with band energies (16 atoms, 24 k-points, bands at 5 k-points): 21 s on 4 vCPUs (AMD EPYC).", "Our DFT code, HSE06 single point (16 atoms, 36 k-points): 2.8 min on 16 vCPUs (AMD EPYC).", "Our DFT code, r²SCAN single point with band energies (16 atoms, 54 k-points, bands at 4 k-points): 33 s on 4 vCPUs (Intel Xeon Platinum 8259CL).", "Our DFT code, r²SCAN DFPT Γ-point phonons, permittivity and Born charges with their ground state (16 atoms, 36 k-points, 100-point k-mesh for the density and further k-points of its own for the field's response): 7.2 min on 4 vCPUs (Intel Xeon 6975P-C).", "pydefect, finite-size charge corrections, 105 runs: 2 to 6 s each on 4 vCPUs, summing to 4.7 min.", "Its runs, timed or not, include those on the perfect crystal, and any on an element, but not those behind its hull of competing phases."]}}